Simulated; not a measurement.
{"formula": "Sc2Co3Al9", "space_group": "Cmcm", "property": "optical response and colour of a metal", "method": {"name": "r²SCAN", "program": "dft", "known_error": "In our tests on 21 metals, its reflectance near 633 nm missed the measured one by 4 percentage points in the median, but by 19 to 28 in copper, TiN and AuAl₂, and in an earlier test by 38 in VN."}, "notes": ["The spectrum is that of independent particles, without local fields or spin–orbit coupling. The free electrons' damping isn't calculated, but taken as 0.1 eV. The transitions between bands are smeared by 0.1 eV, and their lifetimes, which would smooth peaks and dips, are left out.", "A reflectance is a flat surface's at normal incidence, and the colour is that of its mirror reflection in daylight. They and ε are means over polarisations. The film is free-standing and has that mean ε, and the sunlight is AM1.5G. The sphere is far smaller than the wavelength, and a value for a range is a mean over photon energy.", "The lowest plasmon is taken as the first energy at which ε₁ rises through zero with an ε₂ under 2, or under 5 if that zero is sharp. The strongest peak of energy loss can lie far higher. Over 8 eV ε₁ often grazes zero, so the plasmon can be many eV wide, and another zero could have counted. Its energy hasn't been tested against measurement."], "structure": {"cell": {"a": 12.474, "b": 7.299, "c": 9.001}, "sites": [["Sc", "8g", 0.1598, 0.1668, 0.25], ["Co", "4a", 0, 0, 0], ["Co", "8e", 0.3284, 0, 0], ["Al", "4c", 0, 0.8812, 0.25], ["Al", "8f", 0, 0.3295, 0.0443], ["Al", "8g", 0.1106, 0.5492, 0.25], ["Al", "16h", 0.1703, 0.165, 0.5735]], "relaxed_in": "r²SCAN", "starting_structure": "a calculated one from the Materials Project"}, "values": {"unscreened_plasma_energy_of_free_electrons_eV": 2.94, "least_unscreened_plasma_energy_over_polarisations_eV": 2.28, "polarisation_of_plasmon_and_onset": "along a", "lowest_plasmon_eV": 17.0, "interband_onset_eV": null, "reflectance_percent": {"450 nm": 53, "550 nm": 52, "633 nm": 52, "650 nm": 52}, "permittivity_at_633_nm": {"ε1": 10, "ε2": 24}, "interband_ε2": {"0.5 eV": 40, "0.75 eV": 20, "1 eV": 13, "1.25 eV": 19, "1.5 eV": 20, "2 eV": 24, "3 eV": 20, "5 eV": 11}, "colour_CIELAB": {"L*": 77, "a*": 0, "b*": -1, "C*": 1}, "sunlight_absorbed_by_an_opaque_piece_percent": 48, "daylight_through_a_10_nm_film_percent": 19, "width_of_hyperbolic_range_eV": 0.0, "absorption_of_a_small_sphere_in_water_um2_per_um3": {"400 to 700 nm": 10, "700 to 1350 nm": 3.9}, "mean_interband_ε2_from_800_to_2500_nm": 21}, "ground_state": {"method": "r²SCAN", "program": "dft", "energy_above_hull_meV_per_atom": 0, "magnetic_order": "none"}, "notes_on_the_results": {"notes": ["The free electrons' plasma energy is 2.94 eV (3.3 along a, 3.2 along b and 2.3 along c). The plasmon is given for light polarised along a, where the crystal conducts best. That polarisation's ε₁ first rises through zero at 0.90 eV, but with an ε₂ of 12 that is too damped to count as a plasmon. The lowest zero that is sharp, or has little loss, is the plasmon at 17.00 eV.", "Up to 8 eV, the mean ε₂ of the transitions between bands has a local peak of 27 at 1.8 eV. For light polarised along a, the ε₂ of the transitions between bands is already over 1 at 0.3 eV, the lowest energy that is looked at, so no onset is given. A clear window, in which it stays under 1 just above the plasmon, is looked for only where the plasmon lies under 5 eV.", "At 633 nm, depending on the polarisation, it reflects 51% along a, 50% along b and 54% along c, a contrast of 4 points.", "Between 0.5 and 5 eV, a small sphere of it in water absorbs with its most prominent peak at 0.89 eV, where its cross-section for each volume is 5.5 μm² per μm³ and ε is −0.77 + 12i for the polarisation that absorbs most. By 5 eV that cross-section has risen further, to 46. The sphere's plasmon needs ε₁ near −3.5 and a small ε₂.", "From 2.77 eV to 4.12 eV, ε₁ is negative for one polarisation and positive for another, and that is the widest of several such stretches. But to count as hyperbolic it has to be larger in size than ε₂ in both, and no such range is 0.05 eV wide. Within that stretch it comes nearest at 3.58 eV, where ε is −2.9 + 17i along a, −2.3 + 16i along b and 2.7 + 16i along c."]}, "run_times": {"this_property": ["r²SCAN single point with independent-particle optics (28 atoms, 144 k-points, 36-point k-mesh for the optics, 277 bands, k·p interpolation between the k-points): 68 s on 16 vCPUs (AMD EPYC)."]}}